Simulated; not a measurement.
{"formula": "Nb3Pd2", "space_group": "I4/mmm", "property": "orbital make-up of the electronic states", "method": {"name": "r²SCAN, with Löwdin's projections of the states", "program": "our DFT code", "known_error": "In our tests on 61 crystals, our DFT code and VASP agreed within 0.05 eV on a centre and 1 point on a share nine times in ten, but another choice of orbitals often changes a share by 10 to 60% of itself, and typically moves a centre by 0.1 eV, or by 0.3 for an early metal's d and 0.7 for a metal's p."}, "notes": ["Our DFT code projects the states on free atoms' orbitals, made orthogonal by Löwdin's method, and our own script averages over energy, so counts and shares are approximate.", "A shell's centre is the mean energy of the middle 80% of its filled states, over all its element's atoms, and its marks are the means around their 10% and 90% points. Its count includes its share of the bonds, so a formally empty shell has one too.", "Energies are from the Fermi level, and states are counted down to −12 eV, or −17 for Nb 4d. A shell may have gaps between its marks, so its centre is a mean and needn't be a level. Weight in a distant band can pull a mark far out, and the centre too.", "Densities of states are of both spins, and are converged to about 5%, except beside narrow peaks and in dips. Those at the Fermi level are averaged over about 0.1 eV, so beside a steep edge they take in its tail.", "The rest of the states lies in shells that aren't named, such as most elements' outer s, or in no orbital, as between the atoms. Most metals' empty p shells aren't projected on, so their neighbours' counts and shares take in part of that weight."], "values": {"filled_shells": {"Nb 4d": {"electrons_per_atom": 4.2, "centre_eV": -2.06, "lower_mark_eV": -4.7, "upper_mark_eV": -0.5}, "Pd 4d": {"electrons_per_atom": 9.1, "centre_eV": -3.67, "lower_mark_eV": -5.0, "upper_mark_eV": -1.8}}, "states_at_the_fermi_level_per_eV_per_atom": 0.79, "mean_states_per_eV_per_atom_in_ranges_from_the_fermi_level": {"−1.5 to 0 eV": 0.99, "−0.3 to 0 eV": 0.73, "0 to 0.3 eV": 0.68, "0 to 1.5 eV": 0.7}, "shares_at_the_fermi_level_percent": {"Nb 4d": 76, "Pd 4d": 11, "the rest": 13}, "states_at_the_fermi_level_per_eV_per_atom_of_its_element": {"Nb 4d": 1.0, "Pd 4d": 0.22}}, "structure": {"cell": {"a": 2.793, "c": 21.185}, "sites": [["Nb", "2a", 0, 0, 0], ["Nb", "4e", 0, 0, 0.1954], ["Pd", "4e", 0, 0, 0.4036]], "relaxed_in": "r²SCAN", "starting_structure": "a calculated one from the Alexandria database"}, "ground_state": {"method": "r²SCAN", "program": "our DFT code", "energy_above_hull_meV_per_atom": 24, "magnetic_order": "none"}, "notes_on_the_results": {"notes": ["Within 1.5 eV of the Fermi level the density of states, per eV and atom and averaged over about 0.1 eV, is highest (1.44) at −1.05 eV. Within 1.5 eV of the Fermi level it is lowest (0.54) at +0.40 eV."]}, "run_times": {"this_property": ["Our DFT code, r²SCAN single point with density of states (5 atoms, 13×13×13 k-mesh, 24×24×24 k-mesh for the density of states): 18 s on 16 vCPUs (AMD EPYC)."]}}